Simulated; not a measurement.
{"formula": "Pb4(CO3)Cl6·H2O", "space_group": "P2_1/m", "property": "orbital make-up of the electronic states", "method": {"name": "r²SCAN+rVV10, with Löwdin's projections of the states", "program": "our DFT code", "known_error": "In our tests on 61 crystals, our DFT code and VASP agreed within 0.05 eV on a centre and 1 point on a share nine times in ten, but another choice of orbitals often changes a share by 10 to 60% of itself, and typically moves a centre by 0.1 eV, or by 0.3 for an early metal's d and 0.7 for a metal's p."}, "notes": ["Our DFT code projects the states on free atoms' orbitals, made orthogonal by Löwdin's method, and our own script averages over energy, so counts and shares are approximate.", "A shell's centre is the mean energy of the middle 80% of its filled states, over all its element's atoms, and its marks are the means around their 10% and 90% points. Its count includes its share of the bonds, so a formally empty shell has one too.", "What a shell has below the lowest energy that is counted, as in the 2s bands of N, O and F, is left out, so its count can be short.", "Energies are from the valence-band top, and states are counted down to −12 eV, or −17 for Pb 6s. A shell may have gaps between its marks, so its centre is a mean and needn't be a level. Weight in a distant band can pull a mark far out, and the centre too.", "The shares of the highest filled and the lowest empty state are means over any states that are degenerate with them. Those within 0.3 eV can differ, since a flatter band nearby can outweigh that state.", "The rest of the states lies in shells that aren't named, such as most elements' outer s, or in no orbital, as between the atoms.", "These states are calculated without spin–orbit coupling, which would split Pb 6p.", "The remaining notes are on the crystal's structure and ground state.", "The gap in r²SCAN+rVV10 is typically 20 to 30% too narrow, by our tests.", "With spin–orbit coupling a gap in r²SCAN+rVV10 is usually too narrow, so it needn't be nearer the real one than the gap without."], "values": {"filled_shells": {"Pb 6s": {"electrons_per_atom": 2.0, "centre_eV": -5.51, "lower_mark_eV": -7.5, "upper_mark_eV": -0.5}, "Pb 6p": {"electrons_per_atom": 0.9, "centre_eV": -2.66, "lower_mark_eV": -5.1, "upper_mark_eV": -1.4}, "H 1s": {"electrons_per_atom": 0.4, "centre_eV": -7.34, "lower_mark_eV": -7.8, "upper_mark_eV": -4.2}, "C 2p": {"electrons_per_atom": 1.4, "centre_eV": -5.95, "lower_mark_eV": -7.0, "upper_mark_eV": -4.7}, "O 2p": {"electrons_per_atom": 4.8, "centre_eV": -3.62, "lower_mark_eV": -7.6, "upper_mark_eV": -0.7}, "Cl 3p": {"electrons_per_atom": 5.5, "centre_eV": -1.61, "lower_mark_eV": -3.3, "upper_mark_eV": -0.5}}, "shares_within_0.3_eV_of_the_valence_band_top_percent": {"Cl 3p": 64, "Pb 6s": 20, "O 2p": 13, "Pb 6p": 1, "the rest": 1}, "shares_within_0.3_eV_of_the_conduction_band_bottom_percent": {"Pb 6p": 78, "Cl 3p": 6, "O 2p": 1, "H 1s": 1, "Pb 6s": 1, "C 2p": 1, "the rest": 13}, "shares_of_the_highest_filled_state_percent": {"Cl 3p": 52, "Pb 6s": 24, "O 2p": 22, "Pb 6p": 1, "the rest": 1}, "shares_of_the_lowest_empty_state_percent": {"Pb 6p": 80, "Cl 3p": 4, "H 1s": 1, "O 2p": 1, "Pb 6s": 1, "the rest": 14}}, "structure": {"cell": {"a": 4.176, "b": 9.162, "c": 16.496, "beta": 91.68}, "sites": [["Pb", "2e", 0.2406, 0.25, 0.4631], ["Pb", "2e", 0.2498, 0.25, 0.9856], ["Pb", "4f", 0.3065, 0.5119, 0.7675], ["H", "4f", 0.258, 0.6667, 0.3976], ["C", "2e", 0.9097, 0.25, 0.7446], ["O", "2e", 0.173, 0.25, 0.7883], ["O", "2e", 0.7466, 0.25, 0.5655], ["O", "4f", 0.2094, 0.6273, 0.2788], ["Cl", "2e", 0.2143, 0.25, 0.2821], ["Cl", "2e", 0.7576, 0.25, 0.1043], ["Cl", "4f", 0.2606, 0.5495, 0.0863], ["Cl", "4f", 0.2666, 0.5296, 0.5869]], "relaxed_in": "r²SCAN+rVV10", "starting_structure": "a measured one from the Crystallography Open Database"}, "ground_state": {"method": "r²SCAN+rVV10", "program": "our DFT code", "energy_above_hull_meV_per_atom": 0, "magnetic_order": "none"}, "run_times": {"this_property": ["Our DFT code, r²SCAN+rVV10 single point with density of states (34 atoms, 54 k-points, 312-point k-mesh for the density of states): 1.8 min on 16 vCPUs (AMD EPYC)."]}}